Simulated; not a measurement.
{"formula": "NaPuCl5", "space_group": "C2/c", "property": "relaxed structure and formation energy", "method": {"name": "r²SCAN+rVV10", "program": "dft", "known_error": "On compounds of Pa to Cm in our tests, with or without rVV10, it missed over 50 measured formation enthalpies by 0.07 to 0.08 eV per atom and 147 volumes by 2.2% on average."}, "notes": ["The values with spin–orbit coupling rest on a further run, with no atom moved and the spins started along c. All the others leave it out. With Pa to Cm we haven't tested the coupling's effect on the formation energy against measurement, and it can differ much between functionals and between programs.", "The hull is built from a list of measured and predicted phases of these elements, in the same method. Most of those were relaxed by a learned potential and then loosely by DFT, which in a few left the potential's cell as it was.", "In our tests the cohesive energies of Th to Cm missed by up to 1 eV per atom.", "The density takes Pu's mass number as 244.", "A label such as Cl1 counts that element's sites, in the structure's order.", "The formation energy is relative to bcc Na, distorted δ-Pu (not its usual form, antiferromagnetic in r²SCAN+rVV10, unlike the real metal) and Cl₂ molecules.", "Our list of phases has no other structure of this formula, so none was compared.", "A partly filled 5f shell has several states in r²SCAN, and a calculation can end in one that is up to 0.1 eV per atom above the lowest, with another gap and another ranking of the magnetic orders.", "The moments on plutonium are the spins alone, without the orbital moment, which opposes the spin and is usually as large or larger. The real moments on plutonium, and their order, may be quite different, or they may vanish.", "Plutonium has no stable isotope, so this crystal is radioactive.", "r²SCAN+rVV10 can choose the wrong magnetic order, or give one to a crystal that really has none."], "caution": "Some of these results are doubtful; see the notes after them.", "values": {"formation_energy_eV_per_atom": -2.128, "energy_above_hull_meV_per_atom": 22, "cohesive_energy_eV_per_atom": 3.76, "band_gap_eV": 0.97, "gap_is_direct": false, "least_direct_gap_eV": 0.99, "density_g_per_cm3": 3.88, "volume_Å3_per_atom": 27.16, "magnetic_order": "ferromagnetic", "kind_of_order_is_decided_in_this_method": false, "net_moment_μB_per_formula_unit": 4.0, "formation_energy_with_spin_orbit_eV_per_atom": -2.145, "band_gap_with_spin_orbit_eV": 0.99, "dimensions_of_bonding": 3, "is_polar": false, "nearest_neighbours_Å": {"Pu–Cl": 2.6, "Na–Cl": 2.81}, "neighbours": {"Na": "6 Cl (2 at 2.81, 2 at 2.83 and 2 at 2.93 Å) [NaCl₆ octahedron, angles 74 to 106°]", "Pu": "7 Cl at 2.60 to 2.80 Å", "Cl1": "1 Pu at 2.61 Å and 2 Na at 2.83 Å", "Cl2": "2 Pu at 2.65 and 2.80 Å (109° apart)", "Cl3": "1 Pu at 2.60 Å and 2 Na at 2.81 and 2.93 Å"}, "lowest_mixture_of_other_formulas": [{"formula": "PuCl4", "space_group": "C2/c", "share_of_atoms": 0.714, "formation_energy_eV_per_atom": -2.151, "structure_is_by_analogy": true}, {"formula": "NaCl", "space_group": "Fm-3m", "share_of_atoms": 0.286, "formation_energy_eV_per_atom": -2.147, "structure_is_from": "the Materials Project"}], "energy_above_that_mixture_meV_per_atom": 22}, "structure": {"cell": {"a": 8.577, "b": 11.069, "c": 8.037, "beta": 94.57}, "sites": [["Na", "4a", 0, 0, 0], ["Pu", "4e", 0, 0.416, 0.25], ["Cl", "4e", 0, 0.1801, 0.25], ["Cl", "8f", 0.0617, 0.3737, 0.5736], ["Cl", "8f", 0.2007, 0.1011, 0.7776]], "relaxed_in": "r²SCAN+rVV10", "before_relaxation": {"source": "a calculated one from the Alexandria database", "space_group": "C2/c", "cell": {"a": 8.801, "b": 11.443, "c": 8.128, "beta": 92.71}, "sites": [["Na", "4a", 0, 0, 0], ["Pu", "4e", 0, 0.415, 0.25], ["Cl", "4e", 0, 0.1861, 0.25], ["Cl", "8f", 0.0515, 0.3768, 0.5699], ["Cl", "8f", 0.2048, 0.0922, 0.7655]]}}, "notes_on_the_results": {"notes": ["DFT reaches this structure both by itself and after a learned potential has taken the relaxation's first steps. No distortion of lower symmetry was looked for, except any that an order of spins or orbitals brings, so the crystal may be unstable against one.", "Through its 6 Cl, Na shares faces with 2 Na, and corners with 6 Pu. Through its 7 Cl, Pu shares edges with 2 Pu, and corners with 6 Na.", "The magnetic order is undecided, since the lowest states are too close to rank with confidence.", "The gap depends on the order: in r²SCAN+rVV10 and on the same k-points, another state, with opposed spins and no net moment, has a gap that is 0.06 eV wider.", "The band gap is indirect, from Γ to the zone-boundary point k = (0, 1, 0). Both edges of the gap belong to the majority spin. The least direct gap within one spin lies at the zone-boundary point k = (0, 1, 0). r²SCAN puts the filled 5f levels of plutonium too high and the empty ones too low, so the real gap may be much wider than r²SCAN's, as it was by 1.5 to 2 eV in our tests of three dioxides. Here k is in the reciprocal axes of the conventional cell."]}, "run_times": {"relaxation_and_ground_state": ["The learned potential PET-OMat, first guess at the structure, which DFT may not use (14 atoms): 8 s on 4 vCPUs (AMD EPYC).", "r²SCAN+rVV10 single point, 4 runs (14 atoms, spin-polarised): from 87 s (32 k-points, light settings) to 3.3 min (24 k-points) on 4 vCPUs (Intel Xeon), summing to 8.8 min.", "r²SCAN+rVV10 single point, 16 runs (spin-polarised): from 18 s (28 atoms, 16 k-points, light settings) to 2.8 min (28 atoms, 64 k-points) on 16 vCPUs, summing to 14 min.", "r²SCAN+rVV10 relaxation, 3 runs (14 atoms, spin-polarised): from 52 s (48 k-points, 2 steps) to 3.6 min (24 k-points, 7 steps) on 16 vCPUs (Intel Xeon), summing to 7.4 min.", "r²SCAN+rVV10 single point with band energies, 3 runs (14 atoms, spin-polarised): from 43 s (32 k-points, bands at 16 k-points) to 92 s (128 k-points, bands at 10 k-points) on 16 vCPUs (Intel Xeon), summing to 3.5 min.", "r²SCAN+rVV10+SOC single point with band energies (14 atoms, 32 k-points, bands at 16 k-points): 6.4 min on 16 vCPUs (Intel Xeon).", "Together these used 9.0 vCPU-hours."]}}